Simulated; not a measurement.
{"formula": "NpI2Cl3", "space_group": "Imm2", "property": "band gap", "method": {"name": "HSE06, without phonons or spin–orbit coupling", "program": "dft", "known_error": "We have no test on such magnets, and in our tests on four magnetic dioxides of actinides HSE06 missed the measured gap by 0.3 eV on average."}, "notes": ["Whether the gap is direct is judged in the zone of the magnetic cell, which is twice as large as the crystal's primitive cell and folds its bands.", "Spin–orbit coupling, which is left out, splits a partly filled f shell, and may change this gap markedly.", "The remaining notes are on the crystal's structure and ground state.", "A partly filled 5f shell has several states in r²SCAN, and a calculation can end in one that is up to 0.1 eV per atom above the lowest, with another gap and another ranking of the magnetic orders.", "The ground state's moments on neptunium are the spins alone, without the orbital moments that spin–orbit coupling brings. The real moments on neptunium, and their order, may be quite different, or they may vanish.", "r²SCAN puts the filled 5f levels of neptunium too high and the empty ones too low, so the real gap may be much wider than r²SCAN's, as it was by 1.5 to 2 eV in our tests of three dioxides.", "r²SCAN+rVV10 can choose the wrong magnetic order, or give one to a crystal that really has none."], "caution": "Some of these results are doubtful; see the notes after them.", "values": {"band_gap_eV": 0.62, "gap_type": "direct", "least_direct_gap_eV": 0.62, "band_gap_with_spin_orbit_eV": null}, "structure": {"cell": {"a": 5.36, "b": 7.674, "c": 12.971}, "sites": [["Np", "2a", 0, 0, 0], ["I", "4d", 0, 0.2552, 0.162], ["Cl", "2b", 0, 0.5, 0.4965], ["Cl", "4d", 0, 0.236, 0.8709]], "relaxed_in": "r²SCAN+rVV10", "starting_structure": "a calculated one from the Alexandria database"}, "ground_state": {"method": "r²SCAN+rVV10", "program": "dft", "energy_above_hull_meV_per_atom": 314, "band_gap_eV": 0.59, "band_gap_with_spin_orbit_eV": 0.5, "magnetic_order": "antiferromagnetic"}, "notes_on_the_results": {"notes": ["HSE06's state is the lower of two that were found with the d or f orbitals filled differently, by 3 meV per atom.", "HSE06 with spin–orbit coupling isn't set up here for magnets. The change that the coupling makes in r²SCAN+rVV10 would leave a gap of 0.54 eV, but what it does to this partly filled shell there needn't hold in HSE06."]}, "run_times": {"this_property": ["HSE06 single point with band energies (12 atoms, 18 k-points, bands at 5 k-points, spin-polarised): 11 min on 16 vCPUs (Intel Xeon).", "HSE06 single point with band energies (12 atoms, 18 k-points, bands at 5 k-points, spin-polarised): 4.6 min on 32 vCPUs (Intel Xeon).", "PBEsol+U single point, 2 runs (12 atoms, 9 k-points, spin-polarised): 8 to 11 s each on 4 vCPUs (AMD EPYC).", "PBEsol+U search for the lowest filling of the orbitals (12 atoms, 9 k-points, spin-polarised, light settings): 34 s on 4 vCPUs (AMD EPYC).", "Together these used 5.5 vCPU-hours."]}}